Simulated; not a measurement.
{"material": "amorphous Si₃₁Al₂₉B₂₇Zr₁₃ oxide", "family": "silicate glasses and oxynitrides", "design": {"base": "Si", "second": "Al", "second_percent": 29, "third": "B", "third_percent": 27, "fourth": "Zr", "fourth_percent": 13, "nitrogen": 0}, "nominal_atomic_percent": {"Al": 10.66, "B": 9.93, "O": 63.24, "Si": 11.4, "Zr": 4.78}, "method": "The learned potential PET-MAD-S 1.6 cooled 6 melts of about 98 atoms (starting temperature 3800 to 4100 K) at 100 to 110 K/ps, with its pressure corrected to DFT's, to 45% of their starting temperature, and then to 300 K in a few ps. r²SCAN+rVV10 then relaxed each glass's atoms and volume at 0 K. Springs kept the hot anions from pairing. So fast a quench leaves more disorder than a real glass has, and the composition may really crystallise or unmix. VASP then calculated the cells in r²SCAN+rVV10 at one k-point, without spin. A cell counts as relaxed if no force is over 0.15 eV/Å. A learned potential proposes how the ions follow a strain or a field, and directions in which it slides are pinned. That can leave one cell's modulus a fifth too high. The moduli are Voigt's averages, an upper bound. Neighbours are counted within 1.32 times the cation's usual distance to its three nearest anions, and their means are over the cations. The mean bond length averages each kind of bond's median. The formation energy is from the elements' crystals and molecules, whose runs had their own cutoff and k-meshes, with no correction. The electrons' responses are plain r²SCAN's. The spectrum is of independent electrons on a finer mesh, with the empty bands raised by HSE06's shift. Tauc's line is fitted where α is 30,000 to 200,000 per cm, and no gap is given where it ends well below the cells' lowest transitions. The index is at 633 nm, from ε∞ in a finite field, with that spectrum's dispersion.", "check_against_measurements": {"summary": "Against measurements on dense films and bulk glasses of oxides and oxynitrides, this method's mean error, and its root-mean-square error in a change, were: density 1% low and 5% (45 cases); Young's modulus 18% low and 21% (29 cases); index 1% high and 3% (34 cases); dielectric constant κ 3% low and 37% (76 cases); Tauc gap 13% low and 23% (31 cases, and 1 with no value). Over amorphous materials of all sorts, they were 1% high and 2% for 50 bond lengths, and 1% high and 13% for 53 coordination numbers. No formation energy or thermal conductivity was compared.", "properties": {"density": {"bar": "met", "least_change_taken_as_resolved": "12%"}, "Young's modulus": {"bar": "missed, with an error in a change of 21% (23% among films), against a bar of 11% and 64% for predicting no change", "least_change_taken_as_resolved": "26%"}, "refractive index": {"bar": "missed, with an error in a change of 4.1% among films, against a bar of 3.5% and 19% for predicting no change", "least_change_taken_as_resolved": "7%"}, "dielectric constant κ": {"bar": "missed, with an error in a change of 37% (45% among films), against a bar of 15% and 90% for predicting no change", "least_change_taken_as_resolved": "57%"}, "Tauc gap": {"bar": "missed, with an error in a change of 23%, against a bar of 9% and 39% for predicting no change", "least_change_taken_as_resolved": "26%"}, "mean bond length": {"bar": "missed, with an error in a change of 2.7% among films, against a bar of 2% and 22% for predicting no change", "least_change_taken_as_resolved": "4%"}, "mean coordination number": {"bar": "missed, with an error in a change of 13% (15% among films), against a bar of 10% and 69% for predicting no change", "least_change_taken_as_resolved": "17%"}}}, "density_g_per_cm3": {"mean": 2.791, "standard_error": 0.076, "cells": 6}, "youngs_modulus_gpa": {"mean": 76.826, "standard_error": 8.38, "cells": 6}, "refractive_index": {"mean": 1.593, "standard_error": 0.012, "cells": 4}, "static_dielectric_constant": {"mean": 5.906, "standard_error": 0.172, "cells": 4}, "tauc_gap_ev": {"mean": 5.732, "standard_error": 0.092, "cells": 4}, "mean_coordination": {"mean": 4.115, "standard_error": 0.063, "cells": 6}, "mean_bond_length_angstrom": {"mean": 1.718, "standard_error": 0.008, "cells": 6}, "formation_energy_ev_per_atom": {"mean": -2.982, "standard_error": 0.013, "cells": 6}, "reuss_lower_bound_on_youngs_modulus_gpa": 69.749, "neighbours": {"Al": {"O": {"number": 4.429, "median_distance_angstrom": 1.792}}, "B": {"O": {"number": 3.085, "median_distance_angstrom": 1.372}}, "O": {"Al": {"number": 0.748, "median_distance_angstrom": 1.792}, "B": {"number": 0.488, "median_distance_angstrom": 1.372}, "Si": {"number": 0.718, "median_distance_angstrom": 1.621}, "Zr": {"number": 0.44, "median_distance_angstrom": 2.135}}, "Si": {"O": {"number": 4.0, "median_distance_angstrom": 1.621}}, "Zr": {"O": {"number": 5.857, "median_distance_angstrom": 2.135}}}, "spectrum": {"note": "Near and below the gap it includes the defect states that so fast a quench leaves.", "photon_energy_ev": [4.7, 5.2, 5.7, 6.2, 6.7, 7.2, 7.7, 8.2, 8.7], "epsilon_2": [0.0, 0.002, 0.01, 0.058, 0.301, 0.678, 0.973, 1.219, 1.342]}, "notes_on_the_results": {"remarks": ["HSE06's highest filled and lowest empty levels at Γ, which may be a defect's, lie 5.02, 5.80, 6.04, 5.69 eV apart in the cells. It puts the six levels on each side of the gap 1.24 eV further apart, on average, than r²SCAN does.", "Tauc's line is fitted to the cells' mean r²SCAN spectrum of independent electrons, raised by that much, where α is 30,000 to 200,000 cm⁻¹. α first reaches 10,000 cm⁻¹ at 6.20 eV and 100,000 cm⁻¹ at 7.00 eV.", "The cells' own indices are 1.612, 1.576, 1.568, 1.614, and those cells' mean density is 2.687 g/cm³."]}, "run_times": ["melt and quench on the learned potential PET-MAD-S 1.6 (with VASP's single points, to correct its pressure), 6 runs (98 to 100 atoms): 4,169 to 6,624 s each on 4 vCPUs (AMD EPYC, Intel Xeon).", "r²SCAN+rVV10 relaxation in VASP, 6 runs (98 to 100 atoms): 233 to 608 s each on 16 vCPUs (AMD EPYC, Intel Xeon).", "r²SCAN response to a field in VASP, 4 runs (98 atoms): 1,088 to 1,870 s each on 16 vCPUs (AMD EPYC).", "r²SCAN+rVV10 force constants in VASP, 4 runs (98 atoms): 635 to 759 s each on 16 vCPUs (AMD EPYC, Intel Xeon).", "r²SCAN+rVV10 elastic constants in VASP, 6 runs (98 to 100 atoms): 600 to 1,541 s each on 16 vCPUs (AMD EPYC, Intel Xeon).", "HSE06 levels in VASP, 4 runs (98 atoms): 129 to 199 s each on 16 vCPUs (AMD EPYC, Intel Xeon).", "r²SCAN optical spectrum in VASP, 4 runs (98 atoms): 564 to 701 s each on 16 vCPUs (AMD EPYC).", "r²SCAN response to a field in VASP (again, by damped steps, as the Born charges had missed their sum rule), 3 runs (98 atoms): 1,494 to 2,718 s each on 16 vCPUs (AMD EPYC, Intel Xeon)."]}